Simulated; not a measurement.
{"material": "amorphous Ta₅₉Sc₂₃Ti₁₃La₅ oxide", "nominal_atomic_percent": {"La": 1.58, "O": 68.3, "Sc": 7.29, "Ta": 18.7, "Ti": 4.12}, "how_its_cells_were_made": "The learned potential PET-MAD-S 1.6 cooled 6 melts of about 100 atoms (starting temperature 3900 to 4400 K) at 87 to 96 K/ps, with its pressure corrected to DFT's, to 45% of their starting temperature, and then to 300 K in a few ps. VASP, in r²SCAN+rVV10 without spin, then relaxed each glass's atoms and volume at 0 K. Springs kept the hot anions from pairing. So fast a quench leaves more disorder than a real glass has, and the composition may really crystallise or unmix.", "cell": "Number 2 of 6. One cell's values scatter about the glass's.", "atoms_in_the_cell": {"La": 1, "O": 69, "Sc": 8, "Ta": 19, "Ti": 4}, "structure": {"method": "A learned potential's quench, last relaxed in r²SCAN+rVV10 by our DFT code.", "cubic_cell_side_angstrom": 10.855, "positions_angstrom": {"La": [[8.69, 0.58, 2.16]], "O": [[2.87, 6.58, 2.61], [3.99, 8.8, 9.15], [1.22, 1.28, 6.02], [3.93, 3.24, 9.98], [9.68, 2.51, 6.91], [8.67, 7.3, 2.74], [0.77, 1.77, 3.6], [8.35, 3.74, 9.29], [1.83, 9.61, 7.52], [3.8, 9.24, 5.64], [1.9, 3.95, 5.82], [0.26, 0.01, 1.07], [10.7, 0.07, 9.02], [1.53, 6.54, 6.85], [3.72, 6.37, 8.18], [2.19, 4.44, 8.47], [0.36, 5.89, 1.88], [5.97, 7.91, 7.06], [7.08, 9.72, 1.86], [3.43, 1.33, 4.93], [10.07, 10.01, 3.4], [10.39, 8.05, 0.62], [8.67, 4.8, 2.23], [1.61, 9.06, 10.37], [1.61, 2.11, 0.74], [5.38, 5.63, 9.91], [1.61, 10.04, 4.79], [6.66, 3.81, 0.7], [7.25, 5.13, 6.92], [2.05, 1.58, 8.13], [5.66, 7.58, 0.66], [2.3, 9.13, 2.23], [9.43, 7.78, 6.56], [6.01, 5.72, 2.79], [7.29, 4.16, 4.55], [7.23, 10.16, 5.71], [9.96, 0.04, 6.38], [5.27, 10.43, 3.62], [3.79, 1.58, 2.11], [10.04, 4.92, 10.72], [10.08, 5.15, 7.58], [8.11, 0.52, 8.09], [4.76, 3.51, 4.17], [4.84, 8.07, 3.44], [0.64, 6.79, 9.33], [3.71, 5.95, 5.01], [7.87, 6.0, 0.29], [3.0, 0.73, 10.2], [6.21, 1.66, 5.18], [8.76, 9.99, 10.66], [4.6, 4.1, 6.87], [6.39, 1.78, 2.3], [5.76, 1.15, 10.1], [8.96, 1.31, 4.47], [2.95, 6.74, 10.63], [0.78, 7.49, 4.49], [2.36, 3.92, 3.16], [4.35, 10.1, 0.74], [1.69, 4.41, 10.73], [9.5, 5.58, 4.84], [8.15, 1.74, 0.01], [4.3, 0.23, 7.64], [4.31, 4.62, 1.27], [7.12, 7.14, 4.94], [7.66, 7.22, 8.79], [9.87, 2.78, 1.47], [6.28, 9.66, 9.51], [0.22, 2.85, 9.11], [7.23, 2.61, 7.0]], "Sc": [[5.74, 8.83, 5.14], [1.68, 7.5, 1.13], [2.44, 0.15, 1.27], [5.12, 2.53, 0.7], [5.66, 7.6, 9.18], [0.82, 3.74, 1.68], [2.66, 8.32, 4.02], [2.24, 7.91, 8.68]], "Ta": [[3.94, 5.15, 3.08], [0.36, 5.01, 9.17], [2.16, 2.55, 9.83], [0.17, 1.38, 7.71], [9.52, 6.51, 1.29], [6.04, 3.53, 5.77], [7.64, 7.02, 6.98], [2.8, 10.68, 6.4], [4.48, 10.59, 9.45], [10.84, 0.23, 4.62], [5.06, 1.4, 3.55], [8.04, 0.89, 6.09], [7.84, 5.8, 3.73], [8.55, 3.66, 0.41], [5.41, 9.03, 1.89], [3.06, 5.27, 6.64], [7.53, 0.26, 9.77], [10.72, 9.79, 10.56], [10.72, 6.65, 5.8]], "Ti": [[2.12, 2.6, 4.59], [3.53, 5.24, 9.87], [6.11, 5.71, 0.79], [8.59, 3.89, 7.59]]}}, "density": {"method": "The volume that VASP's r²SCAN+rVV10 gave after the learned potential's quench.", "known_error": "It was 4% from the measured density (root mean square) in 45 oxide glasses and dense films.", "g_per_cm3": 6.79}, "thermal_conductivity": {"method": "Calculated by the harmonic theory of Allen and Feldman, in r²SCAN+rVV10 without spin, by our plane-wave PAW DFT code. That relaxed the cell's atoms again at its volume, to 0.003 eV/Å, and found its force constants by perturbation theory, at 500 eV and Γ. They were interpolated to 4×4×4 wavevectors, with the long-ranged forces of the Born charges. A mode's diffusivity sums its couplings to the others by the heat flux, and we gave that sum's delta function a Gaussian's standard deviation of 1.1 meV, which is four spacings of the lower half of the modes. The modes have Bose–Einstein statistics, and the structure is frozen at every temperature. Anharmonicity, the long free paths of sound waves, any electrons' heat and a film's interfaces are left out.", "known_error": "It usually reads low, and it failed its check on films. For about 55 bulk oxide glasses at room temperature, it gave a median 0.8 of the measured value, and 0.65 to 1.1 for eight in ten. About a quarter of those were measured as diffusivities, which we multiplied by our own heat capacities. For 19 oxide and nitride films the median was 0.8 too, but that range was 0.5 to 1.6, and it predicted the changes between one laboratory's films no better than assuming none. In–Zn and In–Ga–Zn oxides read 0.45 to 0.75, and no oxide of Hf or Zr could be checked. Other temperatures are nearly unchecked, and the cold values can be much lower still, as Si₃N₄'s was at 100 K.", "at_300_k_w_per_m_k": 0.848, "along_x_y_and_z_at_300_k_w_per_m_k": [0.88, 0.827, 0.838], "by_temperature_w_per_m_k": {"100 K": 0.41, "150 K": 0.575, "200 K": 0.696, "250 K": 0.784, "300 K": 0.848, "400 K": 0.931, "500 K": 0.978, "600 K": 1.01}}, "dielectric_response": {"method": "Perturbation theory in r²SCAN+rVV10 by our DFT code, on a shifted 2×2×2 mesh, with the ions' part from the harmonic modes at Γ. One soft mode can dominate that part in a cell.", "known_error": "These weren't themselves checked against measurements. In 356 oxide cells both constants were a median 2% above those of a method in VASP, whose static constant erred by about 25% against measured oxides. That one was 1.6 to 1.8 times too high for five of nine films with much La or Zr, and only 0.4 to 0.6 of the four highest measured constants, those of Nb₂O₅, SrTa₂O₆, LaLuO₃ and a bismuth borate.", "electronic_dielectric_constant": 4.52, "static_dielectric_constant": 21.8, "mean_born_charges_e": {"La": 4.61, "O": -2.46, "Sc": 4.18, "Ta": 5.89, "Ti": 4.88}}, "run_times": ["r²SCAN+rVV10 relaxation, perturbation theory with a field and Allen–Feldman sums in our DFT code (101 atoms): 645 s on 16 vCPUs (AMD EPYC)."]}